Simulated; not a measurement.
{"formula": "Ba3Tc2O7", "space_group": "I4/mmm", "property": "refractive index and optical absorption", "method": {"name": "r²SCAN by independent particles, moved to HSE06's gap, without excitons, local fields, phonons or spin–orbit coupling", "program": "dft", "known_error": "We have no test on magnets, and in our tests on 54 other crystals with direct gaps over 1.2 eV, it missed the refractive index measured below the gap by 3% on average."}, "notes": ["In a magnet one shift for all transitions is crude, and those within an ion's own shell, which colour many such crystals, are missing.", "The onsets share the error of HSE06's gap. In our one test on a magnet of a 4d or 5d metal HSE06's gap was about 2 eV wider than the measured one, and in 44 magnetic insulators of 3d metals it missed by 0.7 eV on average.", "The remaining notes are on the crystal's structure and ground state.", "r²SCAN can choose the wrong magnetic order, or give one to a crystal that really has none."], "caution": "Some of these results are doubtful; see the notes after them.", "values": {"refractive_index_at_long_wavelengths": 2.38, "electronic_permittivity": 5.65, "refractive_index_at_589_nm": 2.55, "refractive_index_at_589_nm_by_polarisation": {"across c": 2.59, "along c": 2.46}, "birefringence_at_long_wavelengths": 0.07, "birefringence_at_589_nm": 0.131, "abbe_number": 8.5, "onset_of_direct_absorption_at_1_per_μm_eV": 3.21, "onset_above_band_gap_eV": 0.34, "onset_of_direct_absorption_at_10_per_μm_eV": 3.31, "direct_absorption_at_589_nm_per_μm": 0, "efficiency_of_an_ideal_solar_cell_0.5_μm_thick_by_direct_absorption_percent": 2.6}, "structure": {"cell": {"a": 4.03, "c": 21.485}, "sites": [["Ba", "2a", 0, 0, 0], ["Ba", "4e", 0, 0, 0.1844], ["Tc", "4e", 0, 0, 0.4046], ["O", "2b", 0, 0, 0.5], ["O", "4e", 0, 0, 0.3106], ["O", "8g", 0, 0.5, 0.0954]], "relaxed_in": "r²SCAN", "starting_structure": "a calculated one from the Alexandria database"}, "ground_state": {"method": "r²SCAN", "program": "dft", "energy_above_hull_meV_per_atom": 0, "magnetic_order": "antiferromagnetic"}, "notes_on_the_results": {"notes": ["Every transition is moved up by 1.28 eV, which makes the least direct gap 2.87 eV, as in HSE06. That is also its band gap.", "The transition across r²SCAN's least direct gap is forbidden or nearly so: its Kane energy 2|p|²/m is under 0.01 eV. The first transition at that point whose mean Kane energy is 1 eV or more lies 1.99 eV higher.", "Direct absorption that is under 1 per μm, but can still matter in a thick piece, begins at the least direct gap of 2.87 eV.", "The polarisations' onsets lie close together: their spread, from where one reaches 1 per μm to where all do, is 0.05 eV.", "Up to 10 eV, the mean ε₂, smoothed by 0.1 eV, has peaks of 13 at 3.5 eV, 5.7 at 5.6 eV and 6.8 at 8.0 eV.", "Sunlight (AM1.5G) offers 2.6 mA/cm² above the band gap of 2.87 eV, of which a film 500 nm thick on a mirror, with no reflection at its front, absorbs 1.1. With only the radiative loss of a perfect absorber with that gap, a film's efficiency would be 2.6%.", "The order of its spins splits polarisations that the given structure makes alike, so the spread of the onsets is unsure, and the birefringence may owe something to that order.", "The remaining notes are on the crystal's structure and ground state.", "Without a U, the gap in r²SCAN of a compound with moments on an open d shell can be several times too narrow."]}, "run_times": {"this_property": ["HSE06 single point with band energies (24 atoms, 20 k-points, bands at 7 k-points, spin-polarised): 36 s on 16 vCPUs (AMD EPYC).", "r²SCAN single point with independent-particle optics (24 atoms, 128 k-points, 32-point k-mesh for the optics, 226 bands, k·p interpolation between the k-points, spin-polarised): 66 s on 16 vCPUs (AMD EPYC).", "r²SCAN single point with independent-particle optics (24 atoms, 128 k-points, 1 k-point for the optics, 85 empty bands, spin-polarised): 2.1 min on 16 vCPUs (Intel Xeon).", "Together these used 61 vCPU-minutes."]}}